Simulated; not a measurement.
{"series": "Guests put into the same voids of amorphous ZrB₂, in which only the guest changes", "guest": "Pd", "host": "amorphous ZrB₂", "what": "One extra Pd atom, put in turn into each cell's roomiest void and the roomiest that lies 4.5 Å or more from that, and the lowest way that was found out of the place in which it comes to rest. That can be the site of a host atom, which it has pushed away. These are single hops, often uphill or with neighbours moving too, and not a path across the film.", "method": "Plane-wave PAW DFT in our DFT code, in neutral cells at the host's own lattice, with a Gaussian smearing of 0.1 eV and no vibrational terms. r²SCAN relaxed the atoms to about 0.025 eV/Å, and ran climbing-image elastic bands to 0.06, at the one k-point (¼, ¼, ¼) and without the program's default test that a top has only one unstable direction. Its energies are single points with a search for lower electronic states, on a shifted 2×2×2 mesh, with a smooth cutoff centred on 510 eV, and are extrapolated to no smearing. PBEsol and RPBE have the same structures, scaled to the host's volume in that functional, with no relaxation or search of their own, so a very low barrier can come out negative. They start from r²SCAN's state, or for a foreign guest from V to Ni afresh, with a moment on it.", "search": "The learned potential PET-MAD-S 1.6 let the guest fall, up to six times, to any lower state that it found within 2 Å or behind a barrier under 0.3 eV. It then pulled it in up to 16 directions until it rested in a well 2 Å or more away, and relaxed up to six of those paths. r²SCAN ran up to four of the lowest. From r²SCAN's start, another learned potential then made bands to up to 32 points around the guest, and r²SCAN ran up to three of the lowest. Where r²SCAN met a lower start, both searches proposed again from there, for up to six rounds in all. r²SCAN's lowest band from the last start that moves the guest 1.8 Å or more is given, with any that ends in a well preferred. In 1 of the voids a like guest's result pointed to a much lower path or site, so its path, or its whole structure with this guest in its place, was tried too, with more rounds from any lower start. ", "definitions": "The solution energy is the cell's with the guest, less the host's and that of an atom of the guest's element. Where the host relaxed to a lower state once the guest was taken out, that state is the reference (host_settled_by_eV). The barrier is the path's top over its start, and the top over the element is the sum of those two. Any settling of the glass along the path counts in its top and end. An element's reference is its crystal, relaxed in each functional: face-centred cubic Pd (μB an atom: 0.4 in r²SCAN, 0.2 in PBEsol, 0.4 in RPBE, though the real metal is no magnet). A rate is (kT/h) exp(−barrier/kT), with that prefactor assumed, for a guest that is already at the start. It ignores the hop back, and so is no rate of diffusion. Neighbours lie within 0.45 Å of the sum of the two covalent radii. Charges and volumes are Bader's, and are null where the program warned of unstable basins at or beside the guest, and for Be, whose charges proved erratic. Moments are Hirshfeld's, and in a host that is otherwise no magnet a small one on the cell alone may be an artefact. atoms_near lists those within 3.6 Å of the guest, by their x, y and z from it in Å. band is at the one k-point, and gives each image's distance of the guest from its start in Å, and its energy in eV. Of the other bands, an unfinished one was usually stopped as too high, so its top is no saddle, and one to no well ends under 0.05 eV below its top. band's_warnings are the program's own codes. estimated_change_at_a_relaxed_volume_eV comes from the pressures and the bulk modulus, and isn't included in any value.", "lab_check": "This missed its check. It rests on three loose measurements of Cu's activation energy, with a mark of 25% on average. The last probably includes the energy of solution, and our mean top over the element is 58% under it. We found no value that we could use for amorphous Ta–N, Ta–Si–N, Ti–Si–N, W–N or a carbide. In 32 scored cases in metallic glasses the same barrier was on average 53% off, and too low in all. So these single hops' barriers and rates shouldn't be taken for those of long-range diffusion. No solution energy was checked.", "known_errors": "Sites differ, so in nitrides and carbides a case's mean solution energy has a standard error of about 0.24 eV (34% of its typical size), and its mean barrier one of 0.23 eV (18%). In other hosts those are 0.16 eV (26%) and 0.18 eV (16%). A missed path leaves a barrier too high, and a missed site leaves a solution energy too high and usually its barrier too low. A settling of the glass that no run exposed counts as binding, and leaves a solution energy too low. The later rounds of the search lowered the first round's top by over 0.1 eV in 161 of 791 voids. In 5% of hops the motion across the top is chiefly the host's, so the barrier of the guest's own step may differ. In 15 cases, a search twice as hard from another seed moved 90 solution energies by a mean of 0.24 eV (31% of their mean size): 22 down and 14 up by over 0.1 eV, and at worst by 2.0. It moved 88 barriers by a mean of 0.29 eV (22% of their mean size): 22 down and 24 up by over 0.1 eV, and at worst by 2.5. It moved those 15 cases' mean barriers by a mean of 0.16 eV (12% of their mean size). Going from the one k-point to the mesh moved 1309 barriers of voids and vacancies by a mean of 0.05 eV (5% of their mean size), and a 3×3×3 mesh then moved 16 voids' barriers by a mean of 0.02 eV (1% of their mean size). VASP's r²SCAN, on the same structures, differed from 23 barriers by a mean of 0.005 eV (0.5% of their mean size). The test of a top's order left 13 voids' barriers unchanged, 12 of them in metallic glasses. Three more, in trial cells of nitrides, gave no comparison, as the repeat found a lower start. No larger cell was tried.", "the_host": {"cells": "3 periodic cells with no surface, chosen from four or five for a low energy and no strong Bragg peak, though so small a cell can be partly ordered or demixed. Learned potentials quenched them from the melt (NEP89, under 1 GPa, at about 9 and 40 K/ps). The learned PET-MAD-S 1.6 annealed each briefly and kept whichever of 600 or more local disturbances, swaps of unlike atoms among them, lowered it, and r²SCAN relaxed it to about zero stress. Such a glass can still settle further, and a deposited film can be more porous, less pure or crystalline.", "atoms_in_a_cell": {"B": 80, "Zr": 40}, "in_r²SCAN_without_spin": {"density_g_cm3": 5.58, "one_cell's_rough_bulk_modulus_GPa": 190, "states_at_the_Fermi_level_per_eV_and_atom": 0.25, "mean_Bader_charges_e": {"B": -0.79, "Zr": 1.57}}}, "over_the_voids": {"solution_energy_eV": {"count": 6, "mean": {"r²SCAN": -0.38, "PBEsol": -0.6, "RPBE": -0.36}, "r²SCAN's_range": [-0.95, 0.1], "r²SCAN's_standard_error": 0.18, "methods'_agreement_beyond_0.05_eV": {"on_each_member's_sign": {"agree": 4, "disagree": 0, "too_close_to_tell": 2}, "on_each_pair's_order": {"agree": 14, "disagree": 1}}}, "barrier_eV": {"count": 6, "mean": {"r²SCAN": 1.94, "PBEsol": 2.15, "RPBE": 1.89}, "r²SCAN's_range": [1.28, 2.82], "r²SCAN's_standard_error": 0.28, "methods'_agreement_beyond_0.05_eV": {"on_each_member's_sign": {"agree": 6, "disagree": 0}, "on_each_pair's_order": {"agree": 12, "disagree": 1, "too_close_to_tell": 2}}}, "top_over_the_element_eV": {"count": 6, "mean": {"r²SCAN": 1.55, "PBEsol": 1.55, "RPBE": 1.53}, "r²SCAN's_range": [0.65, 2.86], "r²SCAN's_standard_error": 0.41, "methods'_agreement_beyond_0.05_eV": {"on_each_member's_sign": {"agree": 6, "disagree": 0}, "on_each_pair's_order": {"agree": 15, "disagree": 0}}}}, "voids": [{"cell": 1, "solution_energy_eV": {"r²SCAN": -0.03, "PBEsol": -0.22, "RPBE": -0.03}, "barrier_eV": {"r²SCAN": 2.82, "PBEsol": 2.86, "RPBE": 2.69}, "top_over_the_element_eV": {"r²SCAN": 2.79, "PBEsol": 2.63, "RPBE": 2.66}, "end_over_start_eV": {"r²SCAN": 2.71, "PBEsol": 2.76, "RPBE": 2.62}, "log10_of_the_hop's_rate_per_s": {"100 °C": {"r²SCAN": -25.1, "PBEsol": -25.7, "RPBE": -23.5, "spread": 2.2}, "400 °C": {"r²SCAN": -7.9, "PBEsol": -8.3, "RPBE": -7.0, "spread": 1.3}}, "in_r²SCAN": {"start's_distance_from_the_void_Å": 1.0, "at_the_start": {"neighbours": {"B": {"count": 4, "shortest_Å": 2.07, "mean_Å": 2.29}, "Zr": {"count": 8, "shortest_Å": 2.63, "mean_Å": 3.06}}, "charge_e": -0.91, "volume_Å³": 18.4, "moment_μB": 0.0}, "host_atoms_displaced_over_1_Å_at_the_start": {"B": 1}, "rise_in_the_cell's_pressure_on_insertion_GPa": 2.09, "estimated_change_at_a_relaxed_volume_eV": {"solution_energy": -0.11, "barrier": -0.06}, "at_the_top": {"neighbours": {"B": {"count": 5, "shortest_Å": 2.05, "mean_Å": 2.46}, "Zr": {"count": 7, "shortest_Å": 2.47, "mean_Å": 2.98}}, "charge_e": -0.76, "volume_Å³": 17.8, "moment_μB": 0.0}, "moving_most_across_the_top": "the guest", "at_the_end": {"neighbours": {"B": {"count": 4, "shortest_Å": 2.16, "mean_Å": 2.32}, "Zr": {"count": 5, "shortest_Å": 2.49, "mean_Å": 2.74}}, "charge_e": -0.76, "volume_Å³": 17.1, "moment_μB": 0.0}, "jump_Å": 2.65, "neighbours_left_behind": 9, "other_atoms_that_moved_over_1_Å": ["Zr 1.4"], "band": [[0.0, 0.0], [0.4, 0.35], [0.6, 0.65], [0.9, 1.11], [1.3, 1.8], [1.7, 2.0], [1.9, 2.24], [2.3, 2.59], [2.6, 2.47]], "other_bands'_tops_eV": ["2.59", "2.70", "4.39 (unfinished)", "5.48 (unfinished)"], "moved_with_spin": false, "rise_in_the_cell's_pressure_from_start_to_top_GPa": 0.55}}, {"cell": 1, "solution_energy_eV": {"r²SCAN": -0.12, "PBEsol": -0.39, "RPBE": -0.14}, "barrier_eV": {"r²SCAN": 1.45, "PBEsol": 1.91, "RPBE": 1.44}, "top_over_the_element_eV": {"r²SCAN": 1.34, "PBEsol": 1.52, "RPBE": 1.29}, "end_over_start_eV": {"r²SCAN": 1.01, "PBEsol": 1.55, "RPBE": 1.05}, "log10_of_the_hop's_rate_per_s": {"100 °C": {"r²SCAN": -6.7, "PBEsol": -12.9, "RPBE": -6.5, "spread": 6.4}, "400 °C": {"r²SCAN": 2.3, "PBEsol": -1.1, "RPBE": 2.4, "spread": 3.5}}, "in_r²SCAN": {"start's_distance_from_the_void_Å": 1.1, "at_the_start": {"neighbours": {"B": {"count": 5, "shortest_Å": 2.08, "mean_Å": 2.3}, "Zr": {"count": 7, "shortest_Å": 2.6, "mean_Å": 3.07}}, "charge_e": -0.81, "volume_Å³": 18.2, "moment_μB": 0.0, "atoms_near": "B -1.11 1.59 0.76; B 0.78 1.73 1.17; B -1.73 1.15 -0.91; B -1.03 -1.96 0.96; B 1.79 0.41 1.70; Zr 1.60 -1.95 0.66; Zr -1.59 -1.22 -1.86; Zr 0.78 2.36 -1.27; Zr -0.23 -0.51 2.93; Zr -2.92 -0.33 1.25; B -1.22 1.47 -2.64; B -0.55 -3.21 -0.16; B 0.39 -2.88 -1.76; B -1.83 1.73 2.34; Zr 3.49 0.71 -0.26; Zr 1.64 -0.92 -3.05; B -3.41 0.38 -1.06"}, "host_atoms_displaced_over_1_Å_at_the_start": {"B": 1, "Zr": 1}, "rise_in_the_cell's_pressure_on_insertion_GPa": 1.75, "estimated_change_at_a_relaxed_volume_eV": {"solution_energy": -0.08, "barrier": -0.26}, "at_the_top": {"neighbours": {"B": {"count": 4, "shortest_Å": 2.06, "mean_Å": 2.24}, "Zr": {"count": 5, "shortest_Å": 2.66, "mean_Å": 2.95}}, "charge_e": -0.67, "volume_Å³": 18.9, "moment_μB": 0.0, "atoms_near": "B -1.52 1.19 -0.73; B 1.94 -0.59 0.68; B 1.85 1.05 0.84; B -1.94 1.19 0.90; Zr -0.56 -1.43 2.17; B 1.49 -0.03 2.25; Zr 0.54 1.15 -2.41; B -2.03 0.39 -2.07; Zr 1.34 -2.58 -0.36; B -1.21 -2.70 0.08; Zr -3.01 -1.07 0.16; Zr -0.56 3.16 0.27; B 2.01 -1.73 1.84"}, "moving_most_across_the_top": "the guest", "at_the_end": {"neighbours": {"B": {"count": 5, "shortest_Å": 2.09, "mean_Å": 2.19}, "Zr": {"count": 6, "shortest_Å": 2.74, "mean_Å": 3.08}}, "charge_e": -0.72, "volume_Å³": 18.9, "moment_μB": 0.0}, "jump_Å": 2.13, "neighbours_left_behind": 6, "other_atoms_that_moved_over_1_Å": ["B 1.9", "B 1.2"], "band": [[0.0, 0.0], [0.1, 0.12], [0.2, 0.29], [0.1, 0.7], [0.1, 0.67], [0.4, 0.85], [0.7, 1.19], [1.3], [1.9, 1.27], [2.1, 1.19]], "other_bands'_tops_eV": ["1.65", "2.55", "2.26 (unfinished)", "2.93 (unfinished)", "3.08 (unfinished)"], "proposed_paths_that_gave_no_band": 1, "moved_with_spin": false, "rise_in_the_cell's_pressure_from_start_to_top_GPa": 2.05}}, {"cell": 2, "solution_energy_eV": {"r²SCAN": -0.95, "PBEsol": -1.12, "RPBE": -0.9}, "barrier_eV": {"r²SCAN": 1.85, "PBEsol": 2.2, "RPBE": 1.84}, "top_over_the_element_eV": {"r²SCAN": 0.9, "PBEsol": 1.08, "RPBE": 0.94}, "end_over_start_eV": {"r²SCAN": 1.57, "PBEsol": 1.74}, "log10_of_the_hop's_rate_per_s": {"100 °C": {"r²SCAN": -12.1, "PBEsol": -16.8, "RPBE": -12.0, "spread": 4.8}, "400 °C": {"r²SCAN": -0.7, "PBEsol": -3.3, "RPBE": -0.6, "spread": 2.7}}, "in_r²SCAN": {"start's_distance_from_the_void_Å": 0.1, "at_the_start": {"neighbours": {"B": {"count": 4, "shortest_Å": 2.2, "mean_Å": 2.4}, "Zr": {"count": 6, "shortest_Å": 2.69, "mean_Å": 2.81}}, "charge_e": -0.98, "volume_Å³": 18.4, "moment_μB": 0.0, "atoms_near": "B 1.08 1.42 1.30; B -1.68 -1.64 -0.14; B 2.18 0.15 1.03; B -0.88 2.23 1.06; Zr -2.01 0.19 1.79; Zr -0.54 -1.17 -2.38; Zr 0.81 -2.63 0.10; B 1.87 -1.09 -1.74; Zr 1.77 1.56 -1.48; Zr 0.73 -0.75 2.73; Zr -1.67 1.86 -1.63; B -2.94 -0.48 -0.47; B -0.03 1.76 2.51; B 2.78 -1.41 1.53; B 1.45 -0.13 -3.16; B -1.38 -3.18 -0.78"}, "host_atoms_displaced_over_1_Å_at_the_start": {}, "rise_in_the_cell's_pressure_on_insertion_GPa": 1.49, "estimated_change_at_a_relaxed_volume_eV": {"solution_energy": -0.05, "barrier": -0.15}, "at_the_top": {"neighbours": {"B": {"count": 4, "shortest_Å": 2.13, "mean_Å": 2.41}, "Zr": {"count": 6, "shortest_Å": 2.5, "mean_Å": 2.93}}, "charge_e": -0.66, "volume_Å³": 18.5, "moment_μB": 0.0, "atoms_near": "B 0.79 0.89 1.76; B 1.36 0.33 -1.89; Zr -0.88 -2.25 0.66; B 1.23 -0.75 2.07; Zr 0.04 2.39 -1.08; B -0.33 0.53 -2.57; Zr 2.70 0.29 0.41; B -0.38 2.02 1.93; B 2.07 -1.36 -1.41; Zr -2.24 -0.79 -1.59; B 0.79 -2.45 -1.34; Zr -0.85 -0.15 3.17; B 2.37 1.76 -1.76; B -1.90 1.16 -2.65; B -0.82 -2.84 -1.84; Zr 2.10 -2.80 0.69"}, "moving_most_across_the_top": "the guest", "at_the_end": {"neighbours": {"B": {"count": 6, "shortest_Å": 2.11, "mean_Å": 2.31}, "Zr": {"count": 6, "shortest_Å": 2.49, "mean_Å": 2.83}}, "charge_e": -0.73, "volume_Å³": 16.0, "moment_μB": 0.0}, "jump_Å": 2.6, "neighbours_left_behind": 6, "other_atoms_that_moved_over_1_Å": ["B 1.9", "B 1.8"], "band": [[0.0, 0.0], [0.1, 0.29], [0.1, 0.88], [0.1, 0.96], [0.1, 0.06], [0.2, 0.14], [1.1, 1.51], [1.8, 1.93], [2.3, 1.71], [2.4, 1.58], [2.6, 1.49]], "band's_warnings": ["neb_end_point"], "other_bands'_tops_eV": ["2.65", "2.65", "3.39 (unfinished)", "5.19 (unfinished)"], "moved_with_spin": false, "rise_in_the_cell's_pressure_from_start_to_top_GPa": 1.45}}, {"cell": 2, "solution_energy_eV": {"r²SCAN": 0.1, "PBEsol": 0.02, "RPBE": 0.14}, "barrier_eV": {"r²SCAN": 2.75, "PBEsol": 2.93, "RPBE": 2.71}, "top_over_the_element_eV": {"r²SCAN": 2.86, "PBEsol": 2.95, "RPBE": 2.85}, "end_over_start_eV": {"r²SCAN": 2.41, "PBEsol": 2.58, "RPBE": 2.4}, "log10_of_the_hop's_rate_per_s": {"100 °C": {"r²SCAN": -24.3, "PBEsol": -26.7, "RPBE": -23.7, "spread": 3.0}, "400 °C": {"r²SCAN": -7.5, "PBEsol": -8.8, "RPBE": -7.1, "spread": 1.7}}, "in_r²SCAN": {"start's_distance_from_the_void_Å": 1.1, "at_the_start": {"neighbours": {"B": {"count": 3, "shortest_Å": 2.09, "mean_Å": 2.17}, "Zr": {"count": 7, "shortest_Å": 2.52, "mean_Å": 2.99}}, "charge_e": -0.89, "volume_Å³": 17.9, "moment_μB": 0.0, "atoms_near": "B -1.22 -1.58 -0.61; B 0.33 -1.02 -1.92; B 1.89 -0.39 -1.10; Zr 0.00 2.35 0.91; Zr 1.13 -2.28 0.95; B -1.37 2.21 -1.22; Zr 0.95 1.57 -2.23; B 0.16 0.63 2.85; Zr -1.91 -1.33 1.90; B 1.70 -2.02 -1.50; Zr -2.89 1.02 0.37; B -1.40 -1.61 -2.28; B -1.54 1.06 2.56; Zr 2.75 0.52 1.50; B 0.66 -1.00 3.21; B -1.25 -3.21 -0.01; B 3.19 0.74 -1.16; Zr -2.22 0.47 -2.75; B 2.75 2.25 -0.35; B -0.16 3.41 -1.14"}, "host_atoms_displaced_over_1_Å_at_the_start": {"B": 1}, "rise_in_the_cell's_pressure_on_insertion_GPa": 1.95, "estimated_change_at_a_relaxed_volume_eV": {"solution_energy": -0.09, "barrier": -0.15}, "at_the_top": {"neighbours": {"B": {"count": 3, "shortest_Å": 1.94, "mean_Å": 2.13}, "Zr": {"count": 7, "shortest_Å": 2.51, "mean_Å": 2.97}}, "charge_e": -0.96, "volume_Å³": 18.6, "moment_μB": 0.0, "atoms_near": "B 0.25 1.76 0.77; B 1.22 -1.13 1.32; B -1.47 1.76 0.34; Zr 1.17 -1.63 -1.51; Zr -2.36 -0.76 -0.56; B 2.62 -0.80 0.62; Zr -0.68 -2.54 1.43; Zr -0.99 0.42 2.80; B -1.04 -0.85 -2.79; Zr 0.05 2.84 -1.42; B 1.51 2.83 0.55; Zr 2.91 1.23 -0.81; B 1.02 -1.06 2.94; Zr 2.10 1.16 2.26; B -0.58 -3.15 -0.89"}, "moving_most_across_the_top": "the guest", "at_the_end": {"neighbours": {"B": {"count": 4, "shortest_Å": 1.98, "mean_Å": 2.16}, "Zr": {"count": 6, "shortest_Å": 2.57, "mean_Å": 2.82}}, "charge_e": -1.12, "volume_Å³": 18.1, "moment_μB": 0.0}, "jump_Å": 3.2, "neighbours_left_behind": 7, "other_atoms_that_moved_over_1_Å": ["B 2.1"], "band": [[0.0, 0.0], [0.3, 0.07], [0.7, 0.42], [1.1, 0.74], [1.5, 1.24], [1.8, 1.95], [2.1, 2.66], [2.4, 2.8], [2.7, 2.74], [3.0, 2.6], [3.2, 2.42]], "other_bands'_tops_eV": ["3.80 (unfinished)", "4.02 (unfinished)", "4.16 (unfinished)", "3.29 (unfinished)"], "moved_with_spin": false, "rise_in_the_cell's_pressure_from_start_to_top_GPa": 1.25}}, {"cell": 3, "solution_energy_eV": {"r²SCAN": -0.48, "PBEsol": -0.67, "RPBE": -0.39}, "barrier_eV": {"r²SCAN": 1.28, "PBEsol": 1.49, "RPBE": 1.2}, "top_over_the_element_eV": {"r²SCAN": 0.79, "PBEsol": 0.81, "RPBE": 0.81}, "end_over_start_eV": {"r²SCAN": 0.93, "PBEsol": 1.26, "RPBE": 0.96}, "log10_of_the_hop's_rate_per_s": {"100 °C": {"r²SCAN": -4.3, "PBEsol": -7.2, "RPBE": -3.3, "spread": 3.9}, "400 °C": {"r²SCAN": 3.6, "PBEsol": 2.0, "RPBE": 4.2, "spread": 2.2}}, "in_r²SCAN": {"start's_distance_from_the_void_Å": 0.2, "at_the_start": {"neighbours": {"B": {"count": 5, "shortest_Å": 2.23, "mean_Å": 2.3}, "Zr": {"count": 5, "shortest_Å": 2.57, "mean_Å": 2.73}}, "charge_e": -0.77, "volume_Å³": 16.4, "moment_μB": 0.0}, "host_atoms_displaced_over_1_Å_at_the_start": {"B": 1}, "rise_in_the_cell's_pressure_on_insertion_GPa": 1.76, "estimated_change_at_a_relaxed_volume_eV": {"solution_energy": -0.07, "barrier": -0.13}, "at_the_top": {"neighbours": {"B": {"count": 4, "shortest_Å": 2.1, "mean_Å": 2.21}, "Zr": {"count": 6, "shortest_Å": 2.53, "mean_Å": 2.91}}, "charge_e": -0.71, "volume_Å³": 18.0, "moment_μB": 0.0}, "moving_most_across_the_top": "Zr, 2.6 Å from the guest", "at_the_end": {"neighbours": {"B": {"count": 4, "shortest_Å": 2.16, "mean_Å": 2.19}, "Zr": {"count": 6, "shortest_Å": 2.47, "mean_Å": 2.89}}, "charge_e": -0.83, "volume_Å³": 18.0, "moment_μB": 0.0}, "jump_Å": 2.26, "neighbours_left_behind": 6, "other_atoms_that_moved_over_1_Å": [], "band": [[0.0, 0.0], [0.2, 0.14], [0.5, 0.53], [0.8, 0.65], [1.2, 0.82], [1.4, 0.89], [1.4, 0.91], [1.5, 1.15], [1.7, 1.29], [2.0, 1.14], [2.3, 0.96]], "other_bands'_tops_eV": ["1.29", "1.29", "1.90 (unfinished)", "2.04 (unfinished)", "2.25 (unfinished)"], "moved_with_spin": false, "rise_in_the_cell's_pressure_from_start_to_top_GPa": 1.24}}, {"cell": 3, "solution_energy_eV": {"r²SCAN": -0.82, "PBEsol": -1.21, "RPBE": -0.82}, "barrier_eV": {"r²SCAN": 1.47, "PBEsol": 1.52, "RPBE": 1.46}, "top_over_the_element_eV": {"r²SCAN": 0.65, "PBEsol": 0.31, "RPBE": 0.64}, "end_over_start_eV": {"r²SCAN": 1.41, "PBEsol": 1.51, "RPBE": 1.43}, "log10_of_the_hop's_rate_per_s": {"100 °C": {"r²SCAN": -7.0, "PBEsol": -7.7, "RPBE": -6.8, "spread": 0.9}, "400 °C": {"r²SCAN": 2.1, "PBEsol": 1.7, "RPBE": 2.2, "spread": 0.5}}, "in_r²SCAN": {"start's_distance_from_the_void_Å": 0.6, "at_the_start": {"neighbours": {"B": {"count": 6, "shortest_Å": 2.15, "mean_Å": 2.28}, "Zr": {"count": 6, "shortest_Å": 2.72, "mean_Å": 2.98}}, "charge_e": -0.69, "volume_Å³": 16.7, "moment_μB": 0.0, "atoms_near": "B -1.76 -1.07 -0.62; B 1.02 1.12 1.53; B -1.25 0.36 -1.83; B 2.16 0.83 0.31; B 0.15 -2.31 -0.36; B -1.13 1.94 -1.05; Zr 1.39 -0.94 -2.14; Zr -2.46 0.93 0.78; Zr 1.73 -1.47 1.69; Zr -1.45 -2.25 1.57; Zr 0.72 3.04 0.00; B 2.57 1.36 -1.24; B -2.98 -0.11 -1.24; B 0.16 2.38 2.21; B -1.57 -2.70 -0.94; Zr -0.32 0.35 3.36"}, "host_atoms_displaced_over_1_Å_at_the_start": {}, "rise_in_the_cell's_pressure_on_insertion_GPa": 1.32, "estimated_change_at_a_relaxed_volume_eV": {"solution_energy": -0.04, "barrier": 0.0}, "at_the_top": {"neighbours": {"B": {"count": 5, "shortest_Å": 2.08, "mean_Å": 2.49}, "Zr": {"count": 6, "shortest_Å": 2.52, "mean_Å": 2.9}}, "charge_e": -0.81, "volume_Å³": 18.2, "moment_μB": 0.0, "atoms_near": "B -2.06 0.14 -0.23; B 0.54 -2.25 0.95; Zr 1.73 0.64 -1.73; B -0.47 0.65 -2.46; B -1.33 1.74 -1.44; B -2.11 -1.51 -0.53; Zr 1.71 -0.05 2.05; Zr -1.59 -1.01 1.91; Zr -0.12 -2.01 -1.98; B 0.73 2.31 1.64; B 2.07 2.23 0.57; Zr -2.03 2.27 1.07; B -3.05 1.31 -0.87; B 0.41 -2.13 2.73; Zr 2.80 -2.08 -0.17"}, "moving_most_across_the_top": "the guest", "at_the_end": {"neighbours": {"B": {"count": 4, "shortest_Å": 2.08, "mean_Å": 2.32}, "Zr": {"count": 6, "shortest_Å": 2.54, "mean_Å": 2.9}}, "charge_e": -0.86, "volume_Å³": 18.1, "moment_μB": 0.0}, "jump_Å": 1.83, "neighbours_left_behind": 6, "other_atoms_that_moved_over_1_Å": ["B 2.9"], "band": [[0.0, 0.0], [0.1, 0.71], [0.1, 0.69], [0.1, 1.08], [0.1, 0.7], [0.1, 0.48], [0.1, 0.57], [0.1, 0.46], [0.7, 0.85], [1.5, 1.48], [1.8, 1.39]], "other_bands'_tops_eV": ["2.46", "2.65", "2.65", "2.89 (unfinished)"], "moved_with_spin": false, "rise_in_the_cell's_pressure_from_start_to_top_GPa": 0.06}}], "run_times": ["a search for paths on the learned potential PET-MAD-S 1.6 (121 atoms): 5,600 s on 16 vCPUs (AMD EPYC).", "r²SCAN relaxations and elastic bands in our DFT code, for a guest in a void, 13 runs (121 atoms): 23 to 77 s each on one H100.", "searches for saddles and their ends with a learned potential, and not DFT, 6 runs (121 atoms): 35 to 114 s each on one shared H100.", "searches for lower electronic states, and single points in r²SCAN, PBEsol and RPBE, in our DFT code, 8 runs (120 to 121 atoms): 23 to 66 s each on one H100.", "r²SCAN relaxation of an element's crystal in our DFT code (1 atoms): 9 s on 8 vCPUs (AMD EPYC).", "PBEsol relaxation of an element's crystal in our DFT code (1 atoms): 9 s on 8 vCPUs (AMD EPYC).", "RPBE relaxation of an element's crystal in our DFT code (1 atoms): 8 s on 8 vCPUs (AMD EPYC).", "searches for lower electronic states, and single points in r²SCAN, PBEsol and RPBE, in our DFT code (120 atoms): 20 s on one H200."]}